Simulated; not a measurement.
{"formula": "Sr2RuO4", "space_group": "I4/mmm", "property": "sound speeds, the Debye temperature, and rough estimates of the thermal conductivity", "method": {"name": "Christoffel's equation for sound, starting from the crystal as relaxed in PBE+D3", "program": "dft", "run_in": "PBE+D3", "by_quantity": ["Debye temperature, longitudinal speed of sound, transverse speed of sound: PBE+D3, from the elastic constants"], "in_general": "The elastic constants, from strained cells in the ground state's own method, give the speeds and the Debye temperature. Cahill's model gives the conductivity of a glass, and Slack's formula a rough one for the crystal, with no scattering calculated and the anharmonicity guessed from Poisson's ratio. In our test on 51 measured crystals, with r²SCAN's elastic constants, Slack's was typically off by a factor of 2.6, either way. The ground state's own program gives the stresses. Our own scripts fit the elastic constants to them, and apply the published formulas."}, "values": {"longitudinal_sound_speed_of_a_polycrystal_in_km/s": 6.22, "shear_sound_speed_of_a_polycrystal_in_km/s": 3.3, "Debye_mean_of_the_sound_speeds_in_km/s": 3.67, "highest_sound_speed_in_any_direction_in_km/s": 6.49, "lowest_sound_speed_in_any_direction_in_km/s": 2.93, "acoustic_impedance_of_a_polycrystal_in_MRayl": 37.0, "Debye_temperature_from_the_elastic_constants_in_K": 459, "least_lattice_thermal_conductivity_at_300_K_by_Cahill's_model_in_W/(m_K)": 1.07, "lattice_thermal_conductivity_at_300_K_by_Slack's_formula_in_W/(m_K)": null}, "structure": {"cell": {"a": 3.854, "c": 12.785}, "sites": [["Sr", "4e", 0, 0, 0.3522], ["Ru", "2a", 0, 0, 0], ["O", "4c", 0, 0.5, 0], ["O", "4e", 0, 0, 0.1631]], "relaxed_in": "PBE+D3", "starting_structure": "a measured one from the Crystallography Open Database"}, "notes_on_the_results": {"notes": ["Sound, from the elastic constants by the DFT code's PBE+D3: in a polycrystal 6.22 km/s lengthwise and 3.30 in shear, from a bulk modulus of 143 GPa, a shear modulus of 64.9 GPa and a density of 5.95 g/cm³. Its acoustic impedance is 37.0 MRayl.", "The three waves' speeds in km/s are 6.39, 3.24 and 3.14 along a; 6.40, 3.24 and 3.24 along c. Over all directions they range from 2.93 to 6.49.", "Debye temperature: 459 K, from a mean speed of 3.67 km/s, which is over the single crystal's directions and weights the slowest waves most.", "Cahill's model gives 1.07 W/(m K) at 300 K for the conductivity that its lattice would have as a glass, which is roughly the least that it could have.", "In PBE+D3 it is a metal, whose electrons carry and scatter heat, so Slack's estimate is left out."]}, "run_times": {"this_calculation": ["PBE+D3 relaxation in a fixed cell for the elastic constants, 4 runs (7 atoms, 18×18×18 k-mesh, 5 steps): 32 to 76 s each on 16 vCPUs (AMD EPYC), summing to 3.9 min."]}}